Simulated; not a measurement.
{"material": "amorphous Ti₀.₈Hf₀.₂O₂ on monolayer WSe₂", "family": "amorphous insulators on monolayer channels", "design": {"channel": "WSe2", "host": "Ti", "guest": "Hf", "share": 0.2, "nitrogen": 0}, "what": "one periodic stack of amorphous Ti₀.₈Hf₀.₂O₂ and monolayer WSe₂, with two interfaces", "formula": "Hf8Ti32W12H8O84Se24", "method": "A stack is periodic, with one perfect trigonal prismatic sheet of 12 formula units between the two faces of a film of the insulator. The film was melted and quenched alone by the learned potential PET-MAD, with every mass set to 25 u, and four hydrogens on each face, which extra anions balance (two H₂O in an oxide). Restraints kept it within 21 Å, the anions apart, and each hydrogen on an anion near its face. That potential, with D3's dispersion, laid the sheet on the film and set the stack's height. Then r²SCAN+rVV10 relaxed its atoms for up to about eight steps at Γ, and r²SCAN at one other k-point lined up the sheet and the film's middle by the potentials at their atoms. The insulator's edges are medians over 6 cells of the glass alone, which PET-MAD quenched and r²SCAN relaxed. They are from PBE0 with 1/ε∞ of exact exchange, in one snapshot of PET-MAD's zero-point and 300 K vibrations. The sheet is cut from the 2H crystal, as r²SCAN+rVV10 relaxes that. Its edges are the free sheet's in HSE06, each moved as spin–orbit coupling moves r²SCAN's. The code is our DFT code, but for the crystal, the spin–orbit shifts and the glass's ε∞, which are VASP's.", "check_against_measurements": {"summary": "This method failed its check, against 20 barriers for holes by photoemission on MoS₂ and WS₂ of one or more layers. A change of insulator was 1.31 eV off (root mean square), where 0.5 was allowed and predicting no change gives 1.28. The values were 1.0 eV off, and the worst, one each of TiO₂ and ZnO, 2.5 eV. Three changes of channel on silica were 0.95 eV off, against 0.57. Six conduction edges by internal photoemission were from 0.4 eV too low to 1.4 eV too high. These figures are from before hydrogen was tethered to the anions in the melt. The channel's gap, which the barrier for electrons subtracts, is unchecked, as are the density, the permittivity and the bonds.", "properties": {}}, "caveats": ["The barriers rest on the dipoles of the film's faces, which the potential and the assumed amount of hydrogen set, and the standard errors leave that out. The potential feels no long-range field, and nothing keeps a film unpolarised. So a stack's barriers are for the film's middle, between faces whose own can differ by 2 eV. An insulator that is grown on a sheet may meet it quite differently, and its screening of the sheet's gap isn't included.", "A stack has a gap if r²SCAN gives it over 0.3 eV at its one k-point. The others are averaged in, and the mean is unsound if they are the majority.", "By our own rule, a cell is partly crystallised if its cations' strongest Bragg peak is over half a perfect crystal's. Glassy ones have 0.15 to 0.4 of it, and some lie between.", "The hybrid's gaps of these glasses can miss those of real films by about 2 eV either way. Silica's is 9.9 eV against a measured 8.9 (Afanas'ev and Stesmans, 2000).", "The quick quench leaves defects in some films, such as molecules of water, or silicon with under four anions."], "this_stack": {"electron_barrier_ev": -0.084, "hole_barrier_ev": 3.127, "r2scan_gap_at_one_k_point_ev": 1.092}, "mean_of_all_stacks": {"electron_barrier_ev": -0.067, "hole_barrier_ev": 3.11, "percent_with_a_gap": 100.0}, "partly_crystallised": false, "strongest_bragg_peak_of_the_cations": 0.218, "closest_pair_across_without_hydrogen": {"atoms": "Se–O", "angstrom": 3.09}, "hydrogens_on_no_anion": 0, "oxygens_with_two_or_more_hydrogens": 0, "quench_ps": 14.7, "structure_from_learned_potential": {"lattice_angstrom": [[11.424, 0.0, 0.0], [-5.712, 9.894, 0.0], [0.0, 0.0, 24.69]], "sites_fractional": [["W", 0.1742, 0.6707, 0.066], ["Se", 0.8414, 0.3364, 0.9992], ["Se", 0.8424, 0.3372, 0.134], ["W", 0.3414, 0.0035, 0.0666], ["Se", 0.0079, 0.6707, 0.9989], ["Se", 0.0086, 0.6701, 0.1342], ["W", 0.1759, 0.1701, 0.0663], ["Se", 0.8421, 0.8373, 0.9998], ["Se", 0.8415, 0.8362, 0.1346], ["W", 0.3418, 0.504, 0.066], ["Se", 0.0082, 0.1696, 0.9994], ["Se", 0.011, 0.1721, 0.1336], ["W", 0.5083, 0.8368, 0.0664], ["Se", 0.175, 0.5038, 0.9987], ["Se", 0.1751, 0.5048, 0.1327], ["W", 0.5088, 0.3363, 0.0663], ["Se", 0.175, 0.0029, 0.9992], ["Se", 0.1753, 0.0039, 0.1342], ["W", 0.6753, 0.6702, 0.0668], ["Se", 0.3424, 0.3369, 0.999], ["Se", 0.3426, 0.3377, 0.1333], ["W", 0.8432, 0.0037, 0.0675], ["Se", 0.5093, 0.6709, 0.9991], ["Se", 0.5075, 0.6701, 0.1334], ["W", 0.6754, 0.1701, 0.0669], ["Se", 0.342, 0.8373, 0.9991], ["Se", 0.3413, 0.8364, 0.1336], ["W", 0.8424, 0.5039, 0.0666], ["Se", 0.5092, 0.1693, 0.9993], ["Se", 0.5084, 0.17, 0.134], ["W", 0.0087, 0.8368, 0.0669], ["Se", 0.6756, 0.5037, 0.9993], ["Se", 0.6753, 0.5029, 0.1335], ["W", 0.0087, 0.3374, 0.0662], ["Se", 0.6778, 0.0042, 0.0006], ["Se", 0.6742, 0.0024, 0.1339], ["O", 0.9574, 0.2732, 0.789], ["O", 0.4313, 0.2296, 0.6109], ["O", 0.9086, 0.6727, 0.47], ["O", 0.294, 0.9072, 0.3357], ["O", 0.631, 0.6607, 0.4639], ["O", 0.2859, 0.5907, 0.7565], ["Ti", 0.0158, 0.0271, 0.451], ["Ti", 0.9027, 0.8404, 0.6992], ["Ti", 0.7897, 0.756, 0.5038], ["Ti", 0.5964, 0.292, 0.7578], ["Ti", 0.5692, 0.3058, 0.3909], ["O", 0.9281, 0.9413, 0.5153], ["O", 0.0913, 0.4628, 0.676], ["Hf", 0.0657, 0.2985, 0.6222], ["O", 0.7632, 0.1486, 0.4881], ["O", 0.0747, 0.7493, 0.8048], ["Ti", 0.6304, 0.7285, 0.3909], ["O", 0.2842, 0.3328, 0.426], ["O", 0.7959, 0.4456, 0.5959], ["O", 0.383, 0.3633, 0.5218], ["O", 0.0334, 0.2301, 0.7006], ["Ti", 0.905, 0.8469, 0.3513], ["O", 0.4576, 0.9437, 0.5285], ["Ti", 0.2239, 0.7111, 0.7803], ["Ti", 0.4508, 0.6895, 0.7209], ["Ti", 0.1044, 0.3991, 0.7515], ["O", 0.2527, 0.7853, 0.7134], ["Ti", 0.1343, 0.356, 0.4197], ["Ti", 0.1483, 0.0428, 0.642], ["O", 0.4945, 0.698, 0.6463], ["O", 0.0919, 0.6225, 0.505], ["O", 0.2185, 0.3417, 0.777], ["O", 0.2744, 0.4593, 0.2432], ["Ti", 0.2091, 0.5297, 0.2957], ["O", 0.0595, 0.5312, 0.7879], ["O", 0.248, 0.4429, 0.5878], ["Hf", 0.2082, 0.8022, 0.6393], ["O", 0.7253, 0.674, 0.345], ["O", 0.6942, 0.9919, 0.6061], ["Hf", 0.4236, 0.5221, 0.4689], ["O", 0.9333, 0.1665, 0.5642], ["O", 0.532, 0.3976, 0.4398], ["O", 0.7346, 0.0816, 0.713], ["O", 0.2432, 0.8849, 0.4477], ["O", 0.0653, 0.8587, 0.6767], ["O", 0.8519, 0.2708, 0.6361], ["O", 0.5882, 0.0179, 0.2869], ["O", 0.6325, 0.8562, 0.3437], ["Ti", 0.4183, 0.9964, 0.4607], ["O", 0.025, 0.4269, 0.5705], ["O", 0.8379, 0.7057, 0.7608], ["O", 0.2199, 0.487, 0.4731], ["O", 0.9168, 0.9716, 0.7431], ["O", 0.1801, 0.2018, 0.6069], ["O", 0.7559, 0.0273, 0.8145], ["Ti", 0.6596, 0.1066, 0.6543], ["O", 0.3447, 0.6962, 0.3047], ["O", 0.5507, 0.1341, 0.7895], ["Hf", 0.5057, 0.8138, 0.5789], ["O", 0.4976, 0.9393, 0.413], ["O", 0.2879, 0.7166, 0.5902], ["O", 0.3478, 0.8265, 0.8253], ["Hf", 0.4564, 0.879, 0.3362], ["O", 0.6337, 0.4507, 0.6919], ["O", 0.6125, 0.2301, 0.6857], ["O", 0.5563, 0.5585, 0.2447], ["Ti", 0.6132, 0.3549, 0.6279], ["O", 0.8517, 0.1158, 0.241], ["O", 0.4669, 0.9646, 0.633], ["Ti", 0.7481, 0.0261, 0.3017], ["O", 0.4122, 0.1484, 0.4101], ["O", 0.5554, 0.4818, 0.6014], ["Ti", 0.95, 0.547, 0.4366], ["O", 0.0872, 0.6569, 0.3851], ["Ti", 0.4388, 0.0747, 0.5774], ["O", 0.4481, 0.3032, 0.7717], ["Hf", 0.5477, 0.969, 0.8122], ["O", 0.8802, 0.9447, 0.2961], ["O", 0.4264, 0.1405, 0.5098], ["O", 0.4172, 0.657, 0.5235], ["O", 0.684, 0.2435, 0.4043], ["O", 0.5302, 0.8495, 0.7497], ["O", 0.8122, 0.5471, 0.2675], ["O", 0.8298, 0.8644, 0.417], ["O", 0.6908, 0.8198, 0.5477], ["O", 0.8347, 0.4993, 0.3761], ["O", 0.8927, 0.5208, 0.7034], ["O", 0.9991, 0.7698, 0.323], ["Ti", 0.8198, 0.2143, 0.4213], ["O", 0.2259, 0.1204, 0.7038], ["Ti", 0.8437, 0.983, 0.5783], ["Ti", 0.2033, 0.5702, 0.5389], ["O", 0.0515, 0.5311, 0.2815], ["O", 0.9517, 0.9783, 0.6334], ["Ti", 0.5904, 0.5811, 0.6682], ["O", 0.0012, 0.1731, 0.434], ["O", 0.8398, 0.433, 0.499], ["O", 0.5583, 0.3673, 0.323], ["O", 0.0688, 0.9558, 0.3889], ["O", 0.1654, 0.415, 0.3512], ["O", 0.3707, 0.4096, 0.675], ["O", 0.2446, 0.9754, 0.601], ["O", 0.733, 0.4144, 0.8014], ["O", 0.7533, 0.7307, 0.6609], ["Ti", 0.1605, 0.8463, 0.3814], ["Ti", 0.3114, 0.2941, 0.7331], ["Ti", 0.3539, 0.2316, 0.466], ["O", 0.6293, 0.1963, 0.5844], ["O", 0.031, 0.6487, 0.61], ["Ti", 0.9482, 0.4732, 0.6457], ["Ti", 0.3568, 0.3636, 0.5969], ["O", 0.567, 0.9661, 0.8922], ["O", 0.9732, 0.385, 0.4258], ["Hf", 0.9034, 0.567, 0.7787], ["Ti", 0.9474, 0.5835, 0.318], ["Ti", 0.6562, 0.529, 0.2929], ["O", 0.8216, 0.6783, 0.56], ["Ti", 0.8855, 0.1154, 0.7501], ["O", 0.4562, 0.6122, 0.3937], ["O", 0.5535, 0.6175, 0.7384], ["Hf", 0.8214, 0.2789, 0.5496], ["O", 0.822, 0.1321, 0.357], ["Ti", 0.9184, 0.5949, 0.5437], ["O", 0.1793, 0.1, 0.4793], ["H", 0.4587, 0.5248, 0.2449], ["H", 0.8348, 0.181, 0.2234], ["H", 0.2286, 0.3637, 0.2363], ["H", 0.9408, 0.9892, 0.2662], ["H", 0.7409, 0.6728, 0.7639], ["H", 0.0885, 0.8394, 0.8051], ["H", 0.7946, 0.0576, 0.8499], ["H", 0.4832, 0.9129, 0.9112]]}, "structure_after_r2scan": {"lattice_angstrom": [[11.424, 0.0, 0.0], [-5.712, 9.894, 0.0], [0.0, 0.0, 24.69]], "sites_fractional": [["W", 0.2071, 0.7343, 0.065], ["Se", 0.8749, 0.4012, 0.9974], ["Se", 0.8748, 0.401, 0.1329], ["W", 0.375, 0.0685, 0.065], ["Se", 0.041, 0.7346, 0.9973], ["Se", 0.0411, 0.7342, 0.1331], ["W", 0.2079, 0.2343, 0.0646], ["Se", 0.8744, 0.9015, 0.9978], ["Se", 0.8745, 0.9012, 0.1332], ["W", 0.3748, 0.5681, 0.0651], ["Se", 0.0409, 0.2344, 0.9973], ["Se", 0.0426, 0.2355, 0.1327], ["W", 0.5412, 0.9007, 0.0648], ["Se", 0.2081, 0.5681, 0.9973], ["Se", 0.208, 0.5688, 0.1325], ["W", 0.5421, 0.4011, 0.0646], ["Se", 0.2077, 0.0673, 0.9974], ["Se", 0.2082, 0.0682, 0.1326], ["W", 0.7077, 0.7343, 0.0654], ["Se", 0.3749, 0.4014, 0.9971], ["Se", 0.3755, 0.4006, 0.1317], ["W", 0.8749, 0.0684, 0.0655], ["Se", 0.5415, 0.7338, 0.9975], ["Se", 0.541, 0.7345, 0.133], ["W", 0.7079, 0.2347, 0.065], ["Se", 0.3737, 0.901, 0.9978], ["Se", 0.3745, 0.9011, 0.1326], ["W", 0.8751, 0.568, 0.065], ["Se", 0.5416, 0.2342, 0.997], ["Se", 0.5416, 0.235, 0.1328], ["W", 0.0412, 0.9008, 0.0653], ["Se", 0.7088, 0.5685, 0.9973], ["Se", 0.7085, 0.5675, 0.1324], ["W", 0.0417, 0.4015, 0.065], ["Se", 0.7091, 0.0685, 0.9976], ["Se", 0.7063, 0.0673, 0.1322], ["O", 0.9492, 0.2574, 0.7893], ["O", 0.4239, 0.214, 0.611], ["O", 0.8979, 0.6556, 0.4703], ["O", 0.2864, 0.8915, 0.3356], ["O", 0.6207, 0.6425, 0.4653], ["O", 0.2762, 0.5728, 0.7583], ["Ti", 0.0062, 0.0087, 0.4508], ["Ti", 0.8948, 0.8237, 0.7], ["Ti", 0.7825, 0.7369, 0.503], ["Ti", 0.587, 0.2692, 0.7598], ["Ti", 0.5561, 0.288, 0.3907], ["O", 0.9176, 0.9234, 0.5153], ["O", 0.0824, 0.4457, 0.6769], ["Hf", 0.0551, 0.2803, 0.6227], ["O", 0.7512, 0.1303, 0.489], ["O", 0.0662, 0.7339, 0.8035], ["Ti", 0.621, 0.7099, 0.3913], ["O", 0.274, 0.3148, 0.4267], ["O", 0.7865, 0.4286, 0.5974], ["O", 0.3727, 0.3453, 0.5223], ["O", 0.0239, 0.2127, 0.7008], ["Ti", 0.8963, 0.8276, 0.3513], ["O", 0.4476, 0.9258, 0.5296], ["Ti", 0.2145, 0.6946, 0.7807], ["Ti", 0.4378, 0.6716, 0.7205], ["Ti", 0.0962, 0.3834, 0.752], ["O", 0.2462, 0.7647, 0.7124], ["Ti", 0.1241, 0.3392, 0.4203], ["Ti", 0.1387, 0.026, 0.6421], ["O", 0.483, 0.6798, 0.6458], ["O", 0.0812, 0.6042, 0.5058], ["O", 0.2104, 0.3242, 0.777], ["O", 0.263, 0.4439, 0.2432], ["Ti", 0.2009, 0.5143, 0.2959], ["O", 0.0501, 0.5147, 0.7884], ["O", 0.2372, 0.4259, 0.5877], ["Hf", 0.1985, 0.7856, 0.6395], ["O", 0.7155, 0.656, 0.3445], ["O", 0.6849, 0.9745, 0.6076], ["Hf", 0.4139, 0.5042, 0.4695], ["O", 0.9231, 0.1484, 0.5647], ["O", 0.522, 0.3797, 0.4406], ["O", 0.7265, 0.067, 0.7142], ["O", 0.2328, 0.8689, 0.4489], ["O", 0.0572, 0.841, 0.6769], ["O", 0.843, 0.2533, 0.6367], ["O", 0.5822, 0.0006, 0.2869], ["O", 0.6239, 0.8389, 0.3453], ["Ti", 0.408, 0.9776, 0.4618], ["O", 0.015, 0.41, 0.5712], ["O", 0.8278, 0.6879, 0.7613], ["O", 0.211, 0.471, 0.4734], ["O", 0.9122, 0.9566, 0.743], ["O", 0.1708, 0.1847, 0.6068], ["O", 0.7508, 0.0077, 0.8143], ["Ti", 0.65, 0.0889, 0.655], ["O", 0.3377, 0.6792, 0.3078], ["O", 0.5451, 0.114, 0.7924], ["Hf", 0.4977, 0.7962, 0.5788], ["O", 0.4909, 0.9264, 0.4132], ["O", 0.2788, 0.7002, 0.5905], ["O", 0.3387, 0.8116, 0.825], ["Hf", 0.4498, 0.8645, 0.3365], ["O", 0.6241, 0.4361, 0.6921], ["O", 0.6053, 0.2151, 0.6868], ["O", 0.5462, 0.5455, 0.2443], ["Ti", 0.6053, 0.34, 0.6291], ["O", 0.8542, 0.1042, 0.2443], ["O", 0.4578, 0.9509, 0.6342], ["Ti", 0.742, 0.0103, 0.3017], ["O", 0.3992, 0.1316, 0.4095], ["O", 0.5456, 0.4658, 0.6016], ["Ti", 0.9445, 0.5312, 0.4371], ["O", 0.0814, 0.6423, 0.3871], ["Ti", 0.4301, 0.0592, 0.5781], ["O", 0.4385, 0.2819, 0.7721], ["Hf", 0.5401, 0.9458, 0.8133], ["O", 0.8709, 0.9247, 0.2965], ["O", 0.4175, 0.1224, 0.5096], ["O", 0.4073, 0.6397, 0.5241], ["O", 0.673, 0.2287, 0.4048], ["O", 0.5246, 0.8318, 0.7492], ["O", 0.801, 0.5284, 0.268], ["O", 0.8218, 0.8431, 0.4176], ["O", 0.6815, 0.8041, 0.5481], ["O", 0.8294, 0.4837, 0.3771], ["O", 0.8851, 0.5053, 0.7046], ["O", 0.9919, 0.7528, 0.3232], ["Ti", 0.8068, 0.1964, 0.4221], ["O", 0.2163, 0.1037, 0.7038], ["Ti", 0.8333, 0.9642, 0.5784], ["Ti", 0.1954, 0.5526, 0.5402], ["O", 0.0444, 0.5171, 0.2826], ["O", 0.9433, 0.9609, 0.6331], ["Ti", 0.5817, 0.5665, 0.6681], ["O", 0.9921, 0.1547, 0.4339], ["O", 0.8287, 0.4158, 0.5004], ["O", 0.5466, 0.3523, 0.3234], ["O", 0.0608, 0.9389, 0.389], ["O", 0.1547, 0.3991, 0.3523], ["O", 0.36, 0.3907, 0.6746], ["O", 0.2364, 0.9597, 0.6012], ["O", 0.7242, 0.3955, 0.8013], ["O", 0.7435, 0.7177, 0.6616], ["Ti", 0.1533, 0.8305, 0.3814], ["Ti", 0.3039, 0.277, 0.7334], ["Ti", 0.3434, 0.2136, 0.4659], ["O", 0.6209, 0.1792, 0.5855], ["O", 0.0222, 0.6314, 0.6105], ["Ti", 0.9395, 0.4573, 0.6467], ["Ti", 0.3475, 0.3467, 0.5973], ["O", 0.5662, 0.9266, 0.891], ["O", 0.9619, 0.3663, 0.4281], ["Hf", 0.8939, 0.55, 0.78], ["Ti", 0.9365, 0.566, 0.3174], ["Ti", 0.6441, 0.5121, 0.2918], ["O", 0.8118, 0.661, 0.5607], ["Ti", 0.877, 0.0988, 0.7509], ["O", 0.4472, 0.5916, 0.3942], ["O", 0.538, 0.5968, 0.7379], ["Hf", 0.8121, 0.2612, 0.5503], ["O", 0.8107, 0.1136, 0.3586], ["Ti", 0.9081, 0.5763, 0.5439], ["O", 0.1696, 0.0813, 0.48], ["H", 0.448, 0.5085, 0.2418], ["H", 0.838, 0.1659, 0.2234], ["H", 0.2096, 0.3538, 0.2288], ["H", 0.93, 0.9698, 0.266], ["H", 0.7306, 0.6533, 0.7647], ["H", 0.0809, 0.824, 0.8074], ["H", 0.7859, 0.025, 0.8507], ["H", 0.4879, 0.8737, 0.9132]]}, "definitions": "The barrier for holes is the channel's valence edge less the insulator's, and that for electrons is the insulator's conduction edge less the channel's. By our own rule, the glass's valence edge passes over one filled level for every 20 anions, which in oxides usually puts it 0.2 to 0.7 eV under the highest, and with nitrogen can put it further. Its conduction edge passes over up to as many empty levels that are spread over fewer than ten atoms.", "run_times": ["r²SCAN and HSE06 on the channel in our DFT code, 2 runs (3 to 12 atoms): 24 to 45 s each on 16 vCPUs (AMD EPYC, Intel Xeon).", "melt, quench and vibrations of the glass with PET-MAD, 6 runs (105 atoms): 1,801 to 2,863 s each on 4 vCPUs (AMD EPYC).", "r²SCAN relaxation of the glass in our DFT code, 6 runs (105 atoms): 238 to 705 s each on 16 vCPUs (AMD EPYC, Intel Xeon).", "levels of the glass in our DFT code, once with HSE06 and twice with dielectric-dependent PBE0, 6 runs (105 atoms): 349 to 1,155 s each on 16 vCPUs (AMD EPYC, Intel Xeon).", "melt and quench of the film with PET-MAD, 16 runs (132 atoms): 1,188 to 2,340 s each on 4 vCPUs (AMD EPYC, Intel Xeon).", "relaxation of the sheet on the film with PET-MAD and D3, 16 runs (168 atoms): 568 to 807 s each on 4 vCPUs (AMD EPYC).", "r²SCAN+rVV10 relaxation of the stack in our DFT code, 16 runs (168 atoms): 85 to 200 s each on 16 vCPUs (AMD EPYC, Intel Xeon)."]}